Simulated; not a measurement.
{"formula": "BaGaAlO4", "space_group": "C2", "property": "Pockels effect", "method": {"name": "r²SCAN perturbation theory for χ⁽²⁾, the Raman tensors, the Born charges and the vibrations at Γ, in a clamped cell at 0 K and at low optical frequency", "program": "The DFT code, with our own scripts for combining those by Veithen, Gonze and Ghosez's formula", "known_error": "In our tests on ten bulk crystals with gaps over 1.5 eV in r²SCAN, a main entry was typically 16% from the measured one and 0.6 to 1.3 times it, but three or four times off against films of AlN and GaN, and other entries were rougher."}, "notes": ["r is in Voigt's notation, with x along a, y along b and z normal to both. Symmetry gives the entries that aren't listed, and all change sign in the inverted crystal.", "Each largest value is over all polarisations of the light and directions of the field. The field's sense, which isn't given, is the one that makes r positive, and its parts' signs follow that.", "A field E changes the refractive index n by −n³rE/2.", "The electrons' and the ions' parts are given for the six largest entries only.", "The remaining notes are on the crystal's structure and ground state.", "The gap in r²SCAN is typically 20 to 30% too narrow, by our tests."], "caution": "The crystal's structure or ground state is in some doubt; see the notes after the results.", "structure": {"cell": {"a": 9.174, "b": 5.258, "c": 8.92, "beta": 91.87}, "sites": [["Ba", "4c", 0.008, 0, 0.2401], ["Ga", "4c", 0.1655, 0.4706, 0.5552], ["Al", "4c", 0.1669, 0.5218, 0.9451], ["O", "2a", 0, 0.6474, 0], ["O", "2b", 0, 0.2889, 0.5], ["O", "4c", 0.1657, 0.5812, 0.7508], ["O", "4c", 0.1794, 0.7488, 0.4356], ["O", "4c", 0.1829, 0.1938, 0.9804]], "relaxed_in": "r²SCAN", "starting_structure": "a calculated one from the Materials Project"}, "values": {"largest_r_pm_per_V": 2.83, "largest_n3r_pm_per_V": 14.7, "largest_n3r_over_the_permittivity_along_the_field_pm_per_V": 1.5, "of_the_largest_r": {"light_polarised": "at θ = 36° from z and φ = 108° from x", "field": "at θ = 51° from z and φ = 104° from x", "electrons_part_pm_per_V": 0.55, "ions_part_pm_per_V": 2.27, "clamped_permittivity_along_the_field": 11.3, "vibrations_that_give_most": [{"frequency_cm-1": 65, "part_pm_per_V": 0.68, "kinetic_energy": "49% on Ba, 36% on O and 12% on Ga"}, {"frequency_cm-1": 82, "part_pm_per_V": 0.46, "kinetic_energy": "64% on Ba, 24% on O and 11% on Ga"}, {"frequency_cm-1": 70, "part_pm_per_V": 0.39, "kinetic_energy": "56% on Ba, 23% on O and 19% on Ga"}]}, "of_the_largest_n3r_over_the_permittivity": {"light_polarised": "at θ = 26° from z and φ = 135° from x", "field": "at θ = 74° from z and φ = 86° from x", "refractive_index": 1.727, "r_pm_per_V": 2.66, "electrons_part_pm_per_V": 0.53, "ions_part_pm_per_V": 2.14, "clamped_permittivity_along_the_field": 9.14, "vibrations_that_give_most": [{"frequency_cm-1": 65, "part_pm_per_V": 1.09, "kinetic_energy": "49% on Ba, 36% on O and 12% on Ga"}, {"frequency_cm-1": 82, "part_pm_per_V": 0.49, "kinetic_energy": "64% on Ba, 24% on O and 11% on Ga"}]}, "r_pm_per_V": {"r32": -2.27, "r43": -1.93, "r61": 1.18, "r22": -1.13, "r52": 0.91, "r41": 0.87, "r63": 0.22, "r12": -0.15}, "electrons_parts_pm_per_V": {"r32": -0.51, "r43": -0.5, "r61": 0.19, "r22": 0.23, "r52": 0.16, "r41": 0.15}, "ions_parts_pm_per_V": {"r32": -1.77, "r43": -1.43, "r61": 0.99, "r22": -1.36, "r52": 0.75, "r41": 0.72}, "refractive_indices_for_light_polarised": {"at θ = 37° from z and φ = 180° from x": 1.722, "along b": 1.743, "at θ = 53° from z and φ = 0° from x": 1.755}}, "ground_state": {"method": "r²SCAN", "program": "dft", "energy_above_hull_meV_per_atom": 14, "magnetic_order": "none"}, "notes_on_the_results": {"notes": ["The electrons' response keeps r²SCAN's own gap, which is about 4.3 eV on its k-mesh, though a mesh can miss the band edges. The cell is clamped, as above its acoustic resonances, so the part that a piezoelectric strain adds is left out.", "The product n³r is largest for about the same light and field as r.", "The remaining notes are on the crystal's structure and ground state.", "The crystal's relaxation moved far from the starting structure."]}, "run_times": {"this_property": ["r²SCAN DFPT Raman tensors and χ⁽²⁾ with their ground state (14 atoms, 18 k-points, 75-point k-mesh for the density and further k-points of its own for the field's response): 60 s on 16 vCPUs (AMD EPYC).", "r²SCAN DFPT Γ-point phonons, permittivity and Born charges with their ground state (14 atoms, 50 k-points, further k-points of its own for the field's response): 39 s on 16 vCPUs (Intel Xeon).", "Together these used 26 vCPU-minutes."]}}